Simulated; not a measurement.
{"formula": "BaTiSi3O9", "space_group": "P-6c2", "property": "Seebeck coefficient against doping and temperature", "of": {"carriers": "electrons"}, "method": {"name": "Boltzmann equation at a constant relaxation time, on HSE06's bands with spin–orbit coupling, as our own script fitted them to its levels and r²SCAN's", "program": "The DFT code and BoltzTraP2 26.3.1", "known_error": "In our only tests with gaps over 1 eV in r²SCAN, on three oxides and TiCoSb, whose gaps reach 2.2 eV, it fell short of all 14 measured coefficients, typically by a third. Our checks add no k-points between the lines that a note describes, so a value can occasionally be off by several times what they show, above all where many bands cross near an edge, as in a supercell."}, "notes": ["Each mass is that of one parabolic band with as many electrons and the same conductivity or Seebeck coefficient.", "While one sign of carrier conducts, the coefficient depends on how the relaxation time changes with energy, and not on its length. The second set of values has scattering in proportion to the density of states, which in doped crystals missed measurements by more, nearly always falling short, and sometimes had the wrong sign.", "Doping only moves the Fermi level in the static crystal's bands, which is crude at 10²¹ per cm³. Phonon drag and polarons are left out, and whether the crystal can be so doped or so heated isn't calculated.", "The remaining notes are on the crystal's structure and ground state.", "In a wide-gap oxide of Ti, V, Nb, Ta, Mo or W, the gap in r²SCAN is typically 0 to 15% below the measured edge of absorption, by our tests."], "caution": "Some of these results are doubtful; see the notes after them.", "values": {"net_doping_per_cm3": [1e+18, 1e+19, 1e+20, 1e+21], "seebeck_coefficient_microvolt_per_K": {"300 K": [-822, -624, -426, -230], "600 K": [-858, -660, -461, -261], "900 K": [-872, -673, -474, -274]}, "seebeck_coefficient_with_scattering_by_density_of_states_microvolt_per_K": {"300 K": [-772, -573, -378, -200], "600 K": [-853, -654, -456, -259], "900 K": [-873, -674, -476, -276]}, "seebeck_coefficient_by_axis_microvolt_per_K": {"a": {"300 K": [null, null, null, null], "600 K": [null, null, null, null], "900 K": [null, null, null, null]}, "c": {"300 K": [-826, -627, -429, -233], "600 K": [-860, -661, -462, -262], "900 K": [-872, -673, -475, -274]}}, "conductivity_over_relaxation_time_1e18_per_ohm_m_s": {"300 K": [0.0048, 0.048, 0.48, 4.6], "600 K": [0.0037, 0.037, 0.37, 3.6], "900 K": [0.003, 0.03, 0.3, 2.9]}, "conductivity_over_relaxation_time_by_axis_1e18_per_ohm_m_s": {"a": {"300 K": [null, null, null, null], "600 K": [null, null, null, null], "900 K": [null, null, null, null]}, "c": {"300 K": [0.014, 0.14, 1.4, 14], "600 K": [0.011, 0.11, 1.1, 11], "900 K": [0.0088, 0.088, 0.88, 8.5]}}, "fermi_level_above_the_conduction_band_bottom_eV": {"300 K": [-0.18, -0.12, -0.06, 0.0], "600 K": [-0.42, -0.3, -0.18, -0.05], "900 K": [-0.67, -0.49, -0.31, -0.12]}, "conductivity_mass_in_electron_masses": {"300 K": [5.9, 5.9, 5.9, 6.1], "600 K": [7.5, 7.5, 7.6, 7.8], "900 K": [9.5, 9.5, 9.5, 9.8]}, "seebeck_mass_in_electron_masses": {"300 K": [13, 13, 13, 12], "600 K": [8.4, 8.4, 8.4, 8.0], "900 K": [6.2, 6.2, 6.2, 5.9]}, "highest_power_factor_over_relaxation_time_1e10_W_per_m_K2_s": {"300 K": 25, "600 K": 25, "900 K": 22}, "doping_at_that_power_factor_per_cm3": {"300 K": 1e+21, "600 K": 1e+21, "900 K": 1e+21}, "seebeck_coefficient_at_that_power_factor_microvolt_per_K": {"300 K": -230, "600 K": -261, "900 K": -274}, "gap_of_these_bands_eV": 5.04}, "structure": {"cell": {"a": 6.653, "c": 9.797}, "sites": [["Ba", "2a", 0, 0, 0], ["Ti", "2c", "1/3", "2/3", 0], ["Si", "6k", 0.448, 0.0443, 0.25], ["O", "6k", 0.4123, 0.2722, 0.25], ["O", "12l", 0.0969, 0.4211, 0.1131]], "relaxed_in": "r²SCAN", "starting_structure": "a measured one from the Crystallography Open Database"}, "ground_state": {"method": "r²SCAN", "program": "dft", "energy_above_hull_meV_per_atom": 0, "magnetic_order": "none"}, "notes_on_the_results": {"notes": ["The electrons are so heavy that they may hop rather than move in bands, which the calculation assumes.", "The bands are r²SCAN's, corrected by a fit to HSE06's own levels at 36 k-points. Near the edges the fit misses a point that is left out of it by about 1 meV, on average.", "The bands have a gap of 5.04 eV, against a gap of 3.69 eV in r²SCAN with spin–orbit coupling.", "Within 0.3 eV of their bottom, the conduction bands have minima at Γ (one valley), at K (one valley, 0.04 eV higher), at K (2 valleys, with one spin, 0.05 eV higher), at M (one valley, with one spin, 0.07 eV higher) and further off at other points. Valleys with a barrier of under 15 meV between them count as one. Where the coupling parts the spins, a valley that is named for a point may lie beside it. Where two bands cross, the interpolation can make the crossing look like a valley.", "The sums count the calculated bands' states within 1.2 eV of the band edges, with BoltzTraP2's limit on the Fermi function's argument (fd._FD_XMAX) set to 60. For the second set, our script finds the mean squared velocity at each energy in bins of 0.005 meV, on up to eight randomly shifted k-meshes.", "BoltzTraP2 interpolated the bands from 171 k-points that symmetry leaves distinct, and misses further points near the edges by about 1 meV. The crystal's lattice planes lie up to 9.8 Å apart, so each k-point near a band edge was put on a line of 16 across the zone, at right angles to those planes. As a check, the sums were repeated with lines of half as many, and with a Fourier series that is smoother from one line to the next, each time with other random shifts. That changes the given tables of Seebeck coefficients and conductivities by 2% or less, with a coefficient's size taken as at least 86 μV/K and at most 500. The values along an axis are null wherever it conducts under 2% as well as the best, since the fit's errors of a few meV can exceed the bands' own dispersion along it.", "The values without an axis are for grains of all orientations side by side. It can conduct under 5% as well in the plane of a and b as it does at best, so the coefficient there is of little use.", "The highest power factor is sought among the dopings of 10¹⁷ to 10²¹ per cm³ that give the coefficient the carriers' own sign, and leave the Fermi level within 0.5 eV of the gap. At 300, 600 and 900 K it is still rising at one of those limits."]}, "run_times": {"this_property": ["r²SCAN+SOC single point with band energies, 7 runs (28 atoms, 48 k-points): from 22 s (bands at 4 k-points) to 4.0 min (bands at 47 k-points) on 16 vCPUs, summing to 10 min.", "Gaussian-process model of a hybrid's correction to the bands, 3 runs: 1 to 2 s each on 4 vCPUs (AMD EPYC), summing to 5 s.", "HSE06+SOC single point with band energies, 5 runs (28 atoms, 18 k-points, bands at 6 k-points, light settings): 2.9 to 3.7 min each on 32 vCPUs (AMD EPYC), summing to 17 min.", "BoltzTraP2, band interpolation and Boltzmann transport, 3 runs (28 atoms, 34 bands): from 60 s (95 irreducible k-points) to 95 s (171 irreducible k-points) on 4 vCPUs (AMD EPYC), summing to 4.0 min.", "BoltzTraP2, band interpolation and search for valleys (28 atoms, 34 bands, 83 irreducible k-points): 5 s on 4 vCPUs (AMD EPYC).", "Together these used 12 vCPU-hours."]}}